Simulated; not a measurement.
{"formula": "Fe2NiAuN", "space_group": "P4/mmm", "property": "optical response and colour of a metal", "method": {"name": "r²SCAN", "program": "dft", "known_error": "In our tests on 21 metals, its reflectance near 633 nm missed the measured one by 4 percentage points in the median, but by 19 to 28 in copper, TiN and AuAl₂, and in an earlier test by 38 in VN."}, "notes": ["The spectrum is that of independent particles, without local fields or spin–orbit coupling. The free electrons' damping isn't calculated, but taken as 0.1 eV. The transitions between bands are smeared by 0.1 eV, and their lifetimes, which would smooth peaks and dips, are left out.", "A reflectance is a flat surface's at normal incidence, and the colour is that of its mirror reflection in daylight. They and ε are means over polarisations. The film is free-standing and has that mean ε, and the sunlight is AM1.5G. The sphere is far smaller than the wavelength, and a value for a range is a mean over photon energy.", "The lowest plasmon is taken as the first energy at which ε₁ rises through zero with an ε₂ under 2, or under 5 if that zero is sharp. The strongest peak of energy loss can lie far higher. Over 8 eV ε₁ often grazes zero, so the plasmon can be many eV wide, and another zero could have counted. Its energy hasn't been tested against measurement.", "The remaining notes are on the crystal's structure and ground state.", "r²SCAN can give a metal moments that are too large, or that the real one lacks, and can choose the wrong order."], "caution": "Some of these results are doubtful; see the notes after them.", "structure": {"cell": {"a": 3.892, "c": 3.858}, "sites": [["Fe", "2e", 0, 0.5, 0.5], ["Ni", "1a", 0, 0, 0], ["Au", "1c", 0.5, 0.5, 0], ["N", "1b", 0, 0, 0.5]], "relaxed_in": "r²SCAN", "starting_structure": "a calculated one from the Alexandria database"}, "values": {"unscreened_plasma_energy_of_free_electrons_eV": 2.33, "polarisation_of_plasmon_and_onset": "across c", "lowest_plasmon_eV": 10.48, "interband_onset_eV": null, "reflectance_percent": {"450 nm": 46, "550 nm": 51, "633 nm": 50, "650 nm": 51}, "permittivity_at_633_nm": {"ε1": 4.8, "ε2": 20}, "interband_ε2": {"0.5 eV": 47, "0.75 eV": 41, "1 eV": 33, "1.25 eV": 24, "1.5 eV": 21, "2 eV": 20, "3 eV": 13, "5 eV": 10}, "colour_CIELAB": {"L*": 76, "a*": -1, "b*": 4, "C*": 4}, "sunlight_absorbed_by_an_opaque_piece_percent": 48, "daylight_through_a_10_nm_film_percent": 24, "width_of_hyperbolic_range_eV": null, "absorption_of_a_small_sphere_in_water_um2_per_um3": {"400 to 700 nm": 14, "700 to 1350 nm": 5.3}, "mean_interband_ε2_from_800_to_2500_nm": 32}, "ground_state": {"method": "r²SCAN", "program": "dft", "energy_above_hull_meV_per_atom": 5, "magnetic_order": "antiferromagnetic"}, "notes_on_the_results": {"notes": ["The free electrons' plasma energy is 2.33 eV (2.5 across c and 2.0 along c). The plasmon is given for light polarised across c, where the crystal conducts best. That polarisation's ε₁ first rises through zero at 0.58 eV, but with an ε₂ of 47 that is too damped to count as a plasmon. The lowest zero that is sharp, or has little loss, is the plasmon at 10.48 eV.", "For light polarised across c, the ε₂ of the transitions between bands is already over 1 at 0.3 eV, the lowest energy that is looked at, so no onset is given. A clear window, in which it stays under 1 just above the plasmon, is looked for only where the plasmon lies under 5 eV.", "At 633 nm, depending on the polarisation, the reflectance runs from 48 to 53%, a contrast of 5 points.", "The absorption of a small sphere of it in water has no strong, clear peak between 0.5 and 5 eV, but rises to 50 μm² per μm³ by 5 eV. The sphere's plasmon needs ε₁ near −3.5 and a small ε₂.", "From 0.3 eV, the lowest energy that is looked at, to 1.11 eV, ε₁ is negative for one polarisation and positive for another, and that is the widest of several such stretches. But to count as hyperbolic it has to be larger in size than ε₂ in both, and no such range is 0.05 eV wide. Within that stretch it comes nearest at 0.44 eV, where ε is −14 + 69i across c and 29 + 45i along c.", "r²SCAN puts the filled d bands of Au too high, so any transitions from them begin too low, in a true metal by some tenths of an eV. These are the figures of the magnetic order that is given, and can change much with that order. The plasma energy and colour can be far off if the moments are false. Its magnetic order, with its orbitals, has less symmetry than the structure, and so adds to any difference between polarisations. Domains, or warmth, would average that part out.", "The order of its spins splits polarisations that the structure makes alike, so its contrast between polarisations and any hyperbolic range may owe something to that order, and aren't given as values.", "The remaining notes are on the crystal's structure and ground state.", "In its magnetic order, a distortion strains the crystal by up to 2.7%, which is averaged out in the structure that is given."]}, "run_times": {"this_property": ["r²SCAN single point with independent-particle optics (10 atoms, 9×9×9 k-mesh, 144 bands, k·p interpolation between the k-points, spin-polarised): 92 s on 16 vCPUs (AMD EPYC)."]}}